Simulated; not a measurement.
{"formula": "Ge4Se3S", "space_group": "P-1", "property": "a dopant's or impurity's charge states, levels and formation energy", "of": {"defect": "Ta on Ge's site", "site": ["Ge", "2i", 0.2418, 0.616, 0.6208]}, "series": ["Guests on Ge's site in Ge4Se3S (P-1)", "Ta on Ge's site in different crystals"], "results": {"r²SCAN+rVV10": {"method": {"name": "r²SCAN+rVV10 supercell at one k-point, searched from several starting structures in PBEsol, corrected for its size, and set against HSE06's band edges, with the energies of the states that are stable or nearly so from a larger supercell of 144 atoms at four k-points", "program": "VASP 6.6.1 for the supercells and the alignment of the band edges, and our DFT code for the host's permittivities, gap in HSE06 and competing phases, with our own scripts for the search, the relaxations and the size correction", "known_error": "As it's run here, against 33 measured levels of 4d and 5d metals on a site (21 in Si or Ge), this method was 0.18 eV off on average, or 14% of the gap (35% at worst), and mostly too high, where guessing mid-gap is 26% off. Any that it didn't find in the gap (5) count as at its edge. That passed our mark. The tests of the method as it's run here weren't blind: the calculation, and our rules for which values count, were refined after results on those cases had been seen, though nothing was fitted to them. Formation energies were checked only for 8 interstitial 3d metals in Si, and were 0.43 eV (16%) from measured ones on average, and mostly too low.", "formation_energies": "They are VASP's, all lowered by 0.01 eV, which is our DFT code's difference from it on single points at a charge of 0, each with its own elements. That is because VASP's PAW files here are lighter."}, "values": {"host_band_gap_in_HSE06_eV": 1.46, "stable_charges": [3, 2, 1, 0, -1, -2], "transition_levels": [{"charges": "+3/+2", "above_valence_band_eV": 0.08, "below_conduction_band_eV": 1.38}, {"charges": "+2/+1", "above_valence_band_eV": 0.37, "below_conduction_band_eV": 1.08}, {"charges": "+1/0", "above_valence_band_eV": 0.65, "below_conduction_band_eV": 0.8}, {"charges": "0/-1", "above_valence_band_eV": 0.99, "below_conduction_band_eV": 0.47}, {"charges": "-1/-2", "above_valence_band_eV": 1.27, "below_conduction_band_eV": 0.19}], "formation_energy_with_fermi_level_at_valence_band_top_eV": {"+3": 2.07, "+2": 2.15, "+1": 2.52, "0": 3.18, "-1": 4.16, "-2": 5.43, "-3": 7.02}, "formation_energy_with_fermi_level_in_mid_gap_eV": 3.18, "growth_for_these_energies": {"favours_the_defect": "most", "chemical_potentials_from_elements_at_0_K_eV": {"Ta": -2.44, "Ge": 0.0}, "in_equilibrium_with": ["the phases into which the crystal would decompose, in its place", "elemental Ge", "solid GeS₂ from the Materials Project", "solid GeTa₃S₆ (structure by analogy)"]}, "unpaired_electrons": {"+3": 0, "+2": 1, "+1": 2, "0": 3, "-1": 2, "-2": 1}, "capture_of_a_carrier": {"check_of_the_relaxation_energy": {"method": "r²SCAN+rVV10 in VASP, on its own structures, corrected for each cell's size", "in_the_first_supercell_at_one_k_point_eV": 0.54, "in_144_atoms_with_four_k_points_eV": 0.5, "doubt": "With the atoms held in the first supercell, that method's carrier may be mixed with its band, so that value isn't settled."}, "charge_before": 1, "captures": "electron", "zero_phonon_line_eV": 0.8, "relaxation_energy_eV": null, "mean_phonon_energy_meV": null, "huang_rhys_factor": null, "classical_barrier_to_nonradiative_capture_eV": null, "emission_peak_if_radiative_eV": null, "emission_width_at_300_K_eV": null}}, "bader_charges": {"method": "Bader's partition of r²SCAN+rVV10's density in our DFT code, on VASP's structures and spins, in units of e. They are usually much smaller than formal charges.", "by_the_cell's_charge": {"+3": {"guest": 1.86, "atom_that_it_replaces": 0.74, "nearest_neighbours": [{"element": "Se", "count": 4, "mean_charge": -0.69, "in_the_perfect_crystal": -0.68}, {"element": "S", "count": 1, "mean_charge": -0.74, "in_the_perfect_crystal": -0.86}]}, "+2": {"guest": 1.71, "atom_that_it_replaces": 0.74, "nearest_neighbours": [{"element": "Ge", "count": 1, "mean_charge": 0.66, "in_the_perfect_crystal": 0.74}, {"element": "Se", "count": 4, "mean_charge": -0.71, "in_the_perfect_crystal": -0.68}, {"element": "S", "count": 1, "mean_charge": -0.87, "in_the_perfect_crystal": -0.86}]}, "+1": {"guest": 1.52, "atom_that_it_replaces": 0.74, "nearest_neighbours": [{"element": "Ge", "count": 2, "mean_charge": 0.64, "in_the_perfect_crystal": 0.74}, {"element": "Se", "count": 4, "mean_charge": -0.73, "in_the_perfect_crystal": -0.68}, {"element": "S", "count": 1, "mean_charge": -0.92, "in_the_perfect_crystal": -0.86}]}, "0": {"guest": 1.36, "atom_that_it_replaces": 0.74, "nearest_neighbours": [{"element": "Ge", "count": 2, "mean_charge": 0.58, "in_the_perfect_crystal": 0.74}, {"element": "Se", "count": 3, "mean_charge": -0.76, "in_the_perfect_crystal": -0.68}, {"element": "S", "count": 1, "mean_charge": -0.94, "in_the_perfect_crystal": -0.86}]}, "−1": {"guest": 1.34, "atom_that_it_replaces": 0.74, "nearest_neighbours": [{"element": "Ge", "count": 2, "mean_charge": 0.44, "in_the_perfect_crystal": 0.74}, {"element": "Se", "count": 3, "mean_charge": -0.78, "in_the_perfect_crystal": -0.68}, {"element": "S", "count": 1, "mean_charge": -0.96, "in_the_perfect_crystal": -0.86}]}, "−2": {"guest": 1.29, "atom_that_it_replaces": 0.74, "nearest_neighbours": [{"element": "Ge", "count": 2, "mean_charge": 0.35, "in_the_perfect_crystal": 0.74}, {"element": "Se", "count": 3, "mean_charge": -0.78, "in_the_perfect_crystal": -0.68}, {"element": "S", "count": 1, "mean_charge": -0.96, "in_the_perfect_crystal": -0.86}]}}}, "second_code": {"method": "Our DFT code repeated the stable states in r²SCAN+rVV10 as single points on VASP's structures and spins, with its own PAW files and its own energies of the elements. It then searched each for a lower electronic state, with the spin free and the atoms held. The structures, the band edges, any change in a larger supercell and any hydrogen-like estimate are taken from the first calculation, so those aren't checked.", "levels_above_valence_band": {"(+3/+2)": {"VASP_eV": 0.08, "dft_eV": 0.06, "difference_as_percent_of_the_gap": -1.1}, "(+2/+1)": {"VASP_eV": 0.37, "dft_eV": 0.36, "difference_as_percent_of_the_gap": -0.8}, "(+1/0)": {"VASP_eV": 0.65, "dft_eV": 0.65, "difference_as_percent_of_the_gap": -0.3}, "(0/−1)": {"VASP_eV": 0.99, "dft_eV": 1.0, "difference_as_percent_of_the_gap": 1.0}, "(−1/−2)": {"VASP_eV": 1.27, "dft_eV": 1.28, "difference_as_percent_of_the_gap": 0.8}}, "formation_energy_from_the_elements_in_mid_gap": {"VASP_eV": 0.74, "dft_eV": 0.74, "difference_as_percent": -0.5}, "search_by_charge": {"+3": "It found no state more than 0.05 eV lower.", "+2": "It found no state more than 0.05 eV lower.", "+1": "It found no state more than 0.05 eV lower.", "0": "It found no state more than 0.05 eV lower.", "−1": "It found no state more than 0.05 eV lower.", "−2": "It found no state more than 0.05 eV lower."}}, "g0w0": {"method": "Our DFT code ran G₀W₀ from r²SCAN, without spin–orbit coupling, on the host's own cell, with a k-mesh of 3×3×2, and on the defect's closed shells, with the supercell's 64 sites and one k-point. A closed shell's quasiparticle gives the level with the atoms held, and our own code corrects that for the cell's size, taking its charge as a point. VASP's energy of the relaxation that follows is added where an electron leaves, and subtracted where one arrives. A level that takes several electrons at once is the mean of its steps. These levels weren't converged in the cell's size or checked against measurements, and a d or f level can depend strongly on the functional from which G₀W₀ starts.", "host's_gap_eV": 1.6, "levels": {"(+3/+2)": {"r²SCAN+rVV10's_level_as_percent_of_HSE06's_gap": 5, "G₀W₀'s_level_above_its_valence_band_eV": 0.22, "as_percent_of_its_gap": 14, "steps": [{"from_charge": 3, "to_charge": 2, "G₀W₀'s_level_with_the_atoms_held_eV": 0.5, "r²SCAN+rVV10's_relaxation_energy_eV": 0.22, "change_in_a_larger_supercell_eV": -0.07}]}}}}, "HSE06": {"method": {"name": "HSE06 supercell at one k-point, with the atoms relaxed from where r²SCAN+rVV10 left them after a search in PBEsol, and corrected for its size, with r²SCAN+rVV10's changes of energy in a larger supercell of 144 atoms at four k-points", "program": "Our DFT code, after the semilocal runs in VASP 6.6.1, with our own scripts for the search, the relaxations and the size correction", "known_error": "As it's run here, against 33 measured levels of 4d and 5d metals on a site (21 in Si or Ge), this method was 0.12 eV off on average, or 10% of the gap (32% at worst), and mostly too high, where guessing mid-gap is 26% off. Any that it didn't find in the gap (6) count as at its edge. That passed our mark. The tests of the method as it's run here weren't blind: the calculation, and our rules for which values count, were refined after results on those cases had been seen, though nothing was fitted to them."}, "values": {"host_band_gap_eV": 1.47, "stable_charges": [3, 2, 1, 0, -1, -2], "transition_levels": [{"charges": "+3/+2", "above_valence_band_eV": 0.09, "below_conduction_band_eV": 1.37}, {"charges": "+2/+1", "above_valence_band_eV": 0.37, "below_conduction_band_eV": 1.1}, {"charges": "+1/0", "above_valence_band_eV": 0.73, "below_conduction_band_eV": 0.73}, {"charges": "0/-1", "above_valence_band_eV": 1.12, "below_conduction_band_eV": 0.35}, {"charges": "-1/-2", "above_valence_band_eV": 1.4, "below_conduction_band_eV": 0.06}], "capture_of_a_carrier": {"check_of_the_relaxation_energy": {"method": "r²SCAN+rVV10 in VASP, on its own structures, corrected for each cell's size", "in_the_first_supercell_at_one_k_point_eV": 0.54, "in_144_atoms_with_four_k_points_eV": 0.5, "doubt": "With the atoms held in the first supercell, that method's carrier may be mixed with its band, so that value isn't settled."}, "charge_before": 1, "captures": "electron", "zero_phonon_line_eV": 0.73, "relaxation_energy_eV": null, "mean_phonon_energy_meV": null, "huang_rhys_factor": null, "classical_barrier_to_nonradiative_capture_eV": null, "emission_peak_if_radiative_eV": null, "emission_width_at_300_K_eV": null}}}, "DD-RSH-CAM": {"method": {"name": "DD-RSH-CAM supercell at one k-point, with the atoms relaxed from where r²SCAN+rVV10 left them after a search in PBEsol, and corrected for its size, with r²SCAN+rVV10's changes of energy in a larger supercell of 144 atoms at four k-points", "program": "Our DFT code, after the semilocal runs in VASP 6.6.1, with our own scripts for the search, the relaxations and the size correction", "known_error": "As it's run here, against 31 measured levels of 4d and 5d metals on a site (21 in Si or Ge), this method was 0.17 eV off on average, or 13% of the gap (32% at worst), and mostly too high, where guessing mid-gap is 25% off. Any that it didn't find in the gap (6) count as at its edge. That passed our mark. It gave no value for 2 more. The tests of the method as it's run here weren't blind: the calculation, and our rules for which values count, were refined after results on those cases had been seen, though nothing was fitted to them."}, "values": {"host_band_gap_eV": 1.41, "stable_charges": [3, 2, 1, 0, -1, -2], "transition_levels": [{"charges": "+3/+2", "above_valence_band_eV": 0.08, "below_conduction_band_eV": 1.34}, {"charges": "+2/+1", "above_valence_band_eV": 0.34, "below_conduction_band_eV": 1.07}, {"charges": "+1/0", "above_valence_band_eV": 0.72, "below_conduction_band_eV": 0.69}, {"charges": "0/-1", "above_valence_band_eV": 1.11, "below_conduction_band_eV": 0.31}, {"charges": "-1/-2", "above_valence_band_eV": 1.37, "below_conduction_band_eV": 0.04}], "capture_of_a_carrier": {"check_of_the_relaxation_energy": {"method": "r²SCAN+rVV10 in VASP, on its own structures, corrected for each cell's size", "in_the_first_supercell_at_one_k_point_eV": 0.18, "in_144_atoms_with_four_k_points_eV": 0.16}, "charge_before": 0, "captures": "hole", "zero_phonon_line_eV": 0.72, "relaxation_energy_eV": 0.24, "mean_phonon_energy_meV": null, "huang_rhys_factor": null, "classical_barrier_to_nonradiative_capture_eV": null, "emission_peak_if_radiative_eV": 0.48, "emission_width_at_300_K_eV": null}}}}, "agreement": "The functionals r²SCAN+rVV10, HSE06 and DD-RSH-CAM agree that this defect can turn positive (a donor level) or negative (an acceptor level), and that it is stable at a charge of +3, +2, +1, 0, −1 and −2. A level counts here however deep it is, and needn't dope the crystal. Of the levels that can be compared, (0/−1) differs most: r²SCAN+rVV10, HSE06 and DD-RSH-CAM put it 68%, 76% and 79% of the way up their gaps, and differ by 11% of the gap. These results aren't independent: the hybrids start from r²SCAN+rVV10's structures and spins, or from each other's, and try no other charge, and r²SCAN+rVV10 takes HSE06's band edges.", "formation_energy_from_the_elements_in_mid_gap": {"about": "The guest comes from its element at 0 K, and any atom that it replaces returns to its own, so no compound limits their chemical potentials. The Fermi level is in the middle of HSE06's gap, and each method has its own lowest charge there. The elements have r²SCAN's structures and magnetic orders in each method, but for weak moments and moves worth under 0.05 eV, and any change that r²SCAN found in a larger supercell is added in each. Unless it's noted otherwise, the r²SCAN and rev-vdW-DF2 values are VASP's, shifted by our DFT code's difference from it on single points in r²SCAN. The HSE06 value comes from the same code and supercells as its levels, with no dispersion forces. The rev-vdW-DF2 value comes from single points in VASP on r²SCAN's structures and spins, at each charge within 0.5 eV of the lowest in r²SCAN. HSE06's and rev-vdW-DF2's formation energies haven't been checked against measurements. The charge in mid-gap is 0 in r²SCAN+rVV10, 0 in HSE06, +1 in rev-vdW-DF2. HSE06's value rests on elemental Ta, and a hybrid is poorly suited to a metal with partly filled d bands.", "r²SCAN+rVV10": {"program": "VASP, shifted towards our DFT code", "charge": 0, "energy_eV": 0.74}, "HSE06": {"program": "our DFT code", "charge": 0, "energy_eV": 0.61, "by_charge_with_fermi_level_at_valence_band_top_eV": {"+3": -0.58, "+2": -0.49, "+1": -0.12, "0": 0.61, "−1": 1.73, "−2": 3.13}}, "rev-vdW-DF2": {"program": "VASP, shifted towards our DFT code", "charge": 1, "energy_eV": 1.28}, "agreement": {"on_the_sign": "they agree", "spread_eV": 0.67, "spread_as_percent_of_the_mean_size": 76}}, "explaining_quantities": {"about": "These are for the first supercell, and the charges that came out stable, except those whose energy is only an estimate. Each functional relaxes from the last one's structure, and stops once it's predicted to gain under 8 meV more (16 in r²SCAN, after its first step), so distances may be a few hundredths of an Å off its own minimum, or still the last one's. One k-point can split bonds that should be equal, by as much as 6% for a soft centre in a narrow gap, and so a splitting of that size doesn't show a real distortion. A guest's move off its site may be false too. Orbitals are Kohn–Sham ones at the supercell's one k-point, which misses the band edges, and count from that functional's own valence-band top with no correction for the cell's charge, so they aren't transition levels. The nearest atoms needn't all be bonded.", "host_band_edges_on_r²SCAN+rVV10's_structure_with_the_mean_potentials_aligned": {"r²SCAN+rVV10": {"valence_band_top_eV": 0.0, "conduction_band_bottom_eV": 1.1}, "HSE06": {"valence_band_top_eV": -0.16, "conduction_band_bottom_eV": 1.3}}, "host_static_permittivity_in_r²SCAN_principal_values": [17.0, 17.6, 21.9], "r²SCAN+rVV10": {"moments_and_shares": "within VASP's atomic spheres", "nearest_atoms_of_the_replaced_atom_Å": {"S": [2.44], "Se": [2.57, 2.59]}, "by_charge": {"+3": {"nearest_atoms_Å": {"S": [2.22], "Se": [2.65, 2.69]}, "guest_off_its_site_Å": 0.51, "largest_move_of_a_host_atom_Å": 0.82, "the_cell's_moment_μB": 0, "highest_filled_orbital": {"eV": -0.24, "percent_on_the_guest": 2}, "lowest_empty_orbital": {"eV": 0.59, "percent_on_the_guest": 54}}, "+2": {"nearest_atoms_Å": {"S": [2.37], "Se": [2.67, 2.69, 2.81, 2.93], "Ge": [2.87]}, "guest_off_its_site_Å": 0.48, "largest_move_of_a_host_atom_Å": 0.44, "the_cell's_moment_μB": 1, "moment_on_the_guest_μB": 0.61, "highest_filled_orbital": {"eV": -0.02, "percent_on_the_guest": 46}, "lowest_empty_orbital": {"eV": 0.64, "percent_on_the_guest": 63}}, "+1": {"nearest_atoms_Å": {"S": [2.47], "Se": [2.68, 2.72, 2.74, 3.03], "Ge": [2.83, 2.95]}, "guest_off_its_site_Å": 0.56, "largest_move_of_a_host_atom_Å": 0.43, "the_cell's_moment_μB": 2, "moment_on_the_guest_μB": 1.14, "highest_filled_orbital": {"eV": 0.31, "percent_on_the_guest": 62}, "lowest_empty_orbital": {"eV": 1.04, "percent_on_the_guest": 24}}, "0": {"nearest_atoms_Å": {"S": [2.49], "Se": [2.62, 2.63, 2.73], "Ge": [2.8, 2.81]}, "guest_off_its_site_Å": 0.79, "largest_move_of_a_host_atom_Å": 0.65, "the_cell's_moment_μB": 3, "moment_on_the_guest_μB": 1.42, "highest_filled_orbital": {"eV": 0.44, "percent_on_the_guest": 63}, "lowest_empty_orbital": {"eV": 1.08, "percent_on_the_guest": 23}}, "-1": {"nearest_atoms_Å": {"S": [2.48], "Se": [2.6, 2.63, 2.73], "Ge": [2.66, 2.67]}, "guest_off_its_site_Å": 0.79, "largest_move_of_a_host_atom_Å": 0.64, "the_cell's_moment_μB": 2, "moment_on_the_guest_μB": 1.06, "highest_filled_orbital": {"eV": 0.44, "percent_on_the_guest": 57}, "lowest_empty_orbital": {"eV": 1.08, "percent_on_the_guest": 24}}, "-2": {"nearest_atoms_Å": {"S": [2.48], "Ge": [2.56, 2.59], "Se": [2.59, 2.6, 2.73]}, "guest_off_its_site_Å": 0.82, "largest_move_of_a_host_atom_Å": 0.66, "the_cell's_moment_μB": 1, "moment_on_the_guest_μB": 0.56, "highest_filled_orbital": {"eV": 0.71, "percent_on_the_guest": 39}, "lowest_empty_orbital": {"eV": 1.23, "percent_on_the_guest": 19}}}}, "HSE06": {"moments_and_shares": "Hirshfeld's and Voronoi's, in our DFT code", "nearest_atoms_of_the_replaced_atom_Å": {"S": [2.43], "Se": [2.57, 2.57]}, "by_charge": {"+3": {"nearest_atoms_Å": {"S": [2.21], "Se": [2.63, 2.66]}, "guest_off_its_site_Å": 0.51, "largest_move_of_a_host_atom_Å": 0.81, "the_cell's_moment_μB": 0, "highest_filled_orbital": {"eV": -0.24, "percent_on_the_guest": 1}, "lowest_empty_orbital": {"eV": 1.01, "percent_on_the_guest": 36}}, "+2": {"nearest_atoms_Å": {"S": [2.36], "Se": [2.65, 2.65, 2.78, 2.91], "Ge": [2.86]}, "guest_off_its_site_Å": 0.49, "largest_move_of_a_host_atom_Å": 0.45, "the_cell's_moment_μB": 1, "moment_on_the_guest_μB": 0.73, "highest_filled_orbital": {"eV": -0.09, "percent_on_the_guest": 27}, "lowest_empty_orbital": {"eV": 1.08, "percent_on_the_guest": 46}}, "+1": {"nearest_atoms_Å": {"S": [2.47], "Se": [2.68, 2.69, 2.73, 3.04], "Ge": [2.84, 2.94]}, "guest_off_its_site_Å": 0.57, "largest_move_of_a_host_atom_Å": 0.45, "the_cell's_moment_μB": 2, "moment_on_the_guest_μB": 1.4, "highest_filled_orbital": {"eV": 0.22, "percent_on_the_guest": 48}, "lowest_empty_orbital": {"eV": 1.45, "percent_on_the_guest": 13}}, "0": {"nearest_atoms_Å": {"S": [2.5], "Se": [2.61, 2.63, 2.71], "Ge": [2.8, 2.81]}, "guest_off_its_site_Å": 0.78, "largest_move_of_a_host_atom_Å": 0.65, "the_cell's_moment_μB": 3, "moment_on_the_guest_μB": 1.81, "highest_filled_orbital": {"eV": 0.42, "percent_on_the_guest": 38}, "lowest_empty_orbital": {"eV": 1.51, "percent_on_the_guest": 12}}, "-1": {"nearest_atoms_Å": {"S": [2.48], "Se": [2.6, 2.65, 2.7], "Ge": [2.65, 2.67]}, "guest_off_its_site_Å": 0.78, "largest_move_of_a_host_atom_Å": 0.65, "the_cell's_moment_μB": 2, "moment_on_the_guest_μB": 1.35, "highest_filled_orbital": {"eV": 0.49, "percent_on_the_guest": 14}, "lowest_empty_orbital": {"eV": 1.51, "percent_on_the_guest": 11}}, "-2": {"nearest_atoms_Å": {"S": [2.48], "Ge": [2.56, 2.58], "Se": [2.59, 2.6, 2.7]}, "guest_off_its_site_Å": 0.82, "largest_move_of_a_host_atom_Å": 0.68, "the_cell's_moment_μB": 1, "moment_on_the_guest_μB": 0.7, "highest_filled_orbital": {"eV": 0.81, "percent_on_the_guest": 30}, "lowest_empty_orbital": {"eV": 1.62, "percent_on_the_guest": 8}}}}, "DD-RSH-CAM": {"moments_and_shares": "Hirshfeld's and Voronoi's, in our DFT code", "nearest_atoms_of_the_replaced_atom_Å": {"S": [2.43], "Se": [2.57, 2.58]}, "by_charge": {"+3": {"nearest_atoms_Å": {"S": [2.21], "Se": [2.63, 2.66]}, "guest_off_its_site_Å": 0.5, "largest_move_of_a_host_atom_Å": 0.81, "the_cell's_moment_μB": 0, "highest_filled_orbital": {"eV": -0.22, "percent_on_the_guest": 1}, "lowest_empty_orbital": {"eV": 0.99, "percent_on_the_guest": 35}}, "+2": {"nearest_atoms_Å": {"S": [2.37], "Se": [2.65, 2.65, 2.78, 2.91], "Ge": [2.87]}, "guest_off_its_site_Å": 0.47, "largest_move_of_a_host_atom_Å": 0.45, "the_cell's_moment_μB": 1, "moment_on_the_guest_μB": 0.73, "highest_filled_orbital": {"eV": -0.1, "percent_on_the_guest": 25}, "lowest_empty_orbital": {"eV": 1.04, "percent_on_the_guest": 45}}, "+1": {"nearest_atoms_Å": {"S": [2.47], "Se": [2.67, 2.69, 2.74, 3.03], "Ge": [2.85, 2.96]}, "guest_off_its_site_Å": 0.55, "largest_move_of_a_host_atom_Å": 0.44, "the_cell's_moment_μB": 2, "moment_on_the_guest_μB": 1.39, "highest_filled_orbital": {"eV": 0.19, "percent_on_the_guest": 46}, "lowest_empty_orbital": {"eV": 1.4, "percent_on_the_guest": 13}}, "0": {"nearest_atoms_Å": {"S": [2.49], "Se": [2.61, 2.64, 2.71], "Ge": [2.82, 2.83]}, "guest_off_its_site_Å": 0.76, "largest_move_of_a_host_atom_Å": 0.64, "the_cell's_moment_μB": 3, "moment_on_the_guest_μB": 1.8, "highest_filled_orbital": {"eV": 0.39, "percent_on_the_guest": 37}, "lowest_empty_orbital": {"eV": 1.46, "percent_on_the_guest": 12}}, "-1": {"nearest_atoms_Å": {"S": [2.48], "Se": [2.59, 2.65, 2.7], "Ge": [2.68, 2.69]}, "guest_off_its_site_Å": 0.77, "largest_move_of_a_host_atom_Å": 0.64, "the_cell's_moment_μB": 2, "moment_on_the_guest_μB": 1.36, "highest_filled_orbital": {"eV": 0.49, "percent_on_the_guest": 14}, "lowest_empty_orbital": {"eV": 1.46, "percent_on_the_guest": 11}}, "-2": {"nearest_atoms_Å": {"S": [2.47], "Ge": [2.58, 2.6], "Se": [2.59, 2.61, 2.7]}, "guest_off_its_site_Å": 0.8, "largest_move_of_a_host_atom_Å": 0.66, "the_cell's_moment_μB": 1, "moment_on_the_guest_μB": 0.74, "highest_filled_orbital": {"eV": 0.8, "percent_on_the_guest": 28}, "lowest_empty_orbital": {"eV": 1.58, "percent_on_the_guest": 9}}}}}, "structure": {"host": {"relaxed_in": "r²SCAN+rVV10", "relaxed_by": "our DFT code", "cell": {"a": 5.879, "b": 5.879, "c": 11.485, "alpha": 101.76, "beta": 102.22, "gamma": 100.71}, "sites": [["Ge", "2i", 0.1277, 0.246, 0.1248], ["Ge", "2i", 0.2418, 0.616, 0.6208], ["Ge", "2i", 0.2437, 0.8702, 0.3798], ["Ge", "2i", 0.3627, 0.2547, 0.8678], ["Se", "2i", 0.2075, 0.697, 0.1512], ["Se", "2i", 0.2975, 0.8064, 0.8498], ["Se", "2i", 0.3033, 0.2989, 0.3545], ["S", "2i", 0.1889, 0.2112, 0.6502]], "starting_structure": "an ordered model of a disordered alloy, made by putting other elements into a structure from the Materials Project or the Crystallography Open Database and relaxing it with the learned potential PET-OMat"}, "defect_in_r²SCAN+rVV10": {"supercell_vectors_Å": [[-11.759, 0.017, -0.021], [3.539, -2.952, -10.849], [-3.71, -11.548, 0.007]], "the_16_nearest_atoms_from_the_guest_by_charge_Å": {"+3": [["S", -0.02, -2.16, 0.52], ["Se", 2.51, 0.63, 0.56], ["Se", -0.09, 0.57, 2.62], ["Se", 1.49, -0.83, -2.26], ["Se", -2.72, 0.56, 0.61], ["Ge", -1.77, -0.23, -2.28], ["Ge", 0.31, 2.37, -2.17], ["Ge", -2.51, -2.68, 0.48], ["S", -0.82, 3.59, 0.79], ["S", -2.01, 2.07, -2.68], ["Ge", -2.57, 0.25, 3.19], ["Ge", 2.59, 3.26, 0.44], ["Ge", 1.52, -3.44, -2.1], ["Ge", -0.35, 3.08, 3.13], ["Ge", 4.0, -0.25, -1.84], ["Ge", 3.18, 0.22, 3.1]], "+2": [["S", 0.0, -2.27, 0.68], ["Se", 2.54, 0.57, 0.59], ["Se", -0.14, 0.53, 2.63], ["Se", 1.46, -0.95, -2.2], ["Ge", -1.82, -0.37, -2.19], ["Se", -2.81, 0.47, 0.66], ["Ge", 0.25, 2.25, -2.11], ["S", -0.87, 3.48, 0.8], ["Ge", -2.38, -2.79, 0.47], ["S", -2.06, 1.95, -2.61], ["Ge", 2.57, 3.16, 0.45], ["Ge", 0.68, -2.65, 3.1], ["Ge", -2.62, 0.16, 3.23], ["Ge", 3.98, -0.37, -1.82], ["Ge", -0.39, 3.03, 3.15], ["Ge", 1.52, -3.58, -2.08]], "+1": [["S", 0.05, -2.35, 0.75], ["Se", 2.54, 0.56, 0.64], ["Se", -0.19, 0.54, 2.66], ["Se", 1.43, -1.0, -2.12], ["Ge", -1.86, -0.36, -2.11], ["Ge", 0.17, 2.22, -1.93], ["Se", -2.89, 0.51, 0.75], ["Ge", -2.31, -2.77, 0.55], ["S", -0.95, 3.53, 0.91], ["S", -2.13, 1.97, -2.53], ["Ge", 2.54, 3.12, 0.53], ["Ge", 0.56, -2.62, 3.16], ["Ge", -2.63, 0.16, 3.3], ["Ge", 1.48, -3.6, -1.93], ["Ge", 3.97, -0.4, -1.78], ["Ge", 3.08, 0.17, 3.17]], "0": [["S", -0.16, -2.33, 0.88], ["Se", 2.38, 0.63, 0.88], ["Se", 1.27, -1.0, -2.08], ["Se", -0.61, 0.61, 2.59], ["Ge", -2.14, -0.3, -1.78], ["Ge", -0.1, 2.21, -1.74], ["Ge", -2.56, -2.67, 0.67], ["Se", -3.66, 0.67, 1.0], ["S", -2.41, 2.03, -2.27], ["Ge", 2.28, 3.18, 0.7], ["S", -1.33, 3.64, 1.05], ["Ge", 0.23, -2.52, 3.31], ["Ge", 1.23, -3.57, -1.8], ["Ge", 3.81, -0.46, -1.79], ["Ge", 3.34, -2.61, 0.76], ["Ge", 2.64, 0.32, 3.43]], "-1": [["S", -0.23, -2.33, 0.84], ["Se", 2.36, 0.67, 0.87], ["Se", 1.25, -1.0, -2.09], ["Ge", -2.05, -0.15, -1.69], ["Ge", -0.21, 2.09, -1.66], ["Se", -0.68, 0.64, 2.56], ["Ge", -2.61, -2.61, 0.55], ["Ge", 2.21, 3.19, 0.61], ["Se", -3.75, 0.73, 0.97], ["S", -2.52, 2.14, -2.21], ["S", -1.43, 3.67, 0.99], ["Ge", 0.15, -2.5, 3.27], ["Ge", 1.17, -3.54, -1.88], ["Ge", 3.24, -2.55, 0.72], ["Ge", 2.56, 0.36, 3.42], ["Ge", 3.85, -0.49, -1.92]], "-2": [["S", -0.28, -2.32, 0.82], ["Ge", -1.99, -0.08, -1.6], ["Se", 1.26, -0.98, -2.04], ["Ge", -0.28, 2.05, -1.56], ["Se", 2.33, 0.71, 0.91], ["Se", -0.72, 0.66, 2.55], ["Ge", -2.67, -2.57, 0.56], ["Ge", 2.16, 3.22, 0.62], ["S", -2.55, 2.16, -2.22], ["Se", -3.83, 0.77, 0.98], ["Ge", 0.09, -2.46, 3.25], ["Ge", 3.19, -2.5, 0.73], ["S", -1.48, 3.72, 1.01], ["Ge", 1.14, -3.52, -1.88], ["Ge", 3.84, -0.47, -1.9], ["Ge", 2.51, 0.42, 3.48]]}}}, "notes": {"on all the methods": ["Charges from +3 to −3 were calculated, in a supercell of 64 atoms whose images lie 11.8 Å apart. There, at one mean-value k-point, away from Γ, VASP relaxed 192 defect structures with PBEsol, and then, with r²SCAN+rVV10, the best at each charge that the defect held. A relaxation stops, often at its first step in the second functional, once it is predicted to gain under 4 meV more in the first or 8 meV in the second (16 after its first step), and that gain is counted. One that runs out of steps may have up to 50 meV left. The size correction (after Kumagai and Oba) uses a static permittivity of 17 to 22 by axis. Of the structures in PBEsol, 76 began from random distortions on the reported site, at charges of +3, +2, +1, 0, −1, −2 and −3, and one of these came to no usable end. Where PBEsol left other forms near the best there, the lowest few were relaxed in r²SCAN+rVV10 too. Last, six in PBEsol began from the best structure of a nearby charge. That stage, with its finds carried to nearby charges, lowered the first supercell's own state by 0.16 eV at +3. Since the first supercell's size can decide between close structures, two more of them, at charges of +2 and +1, were relaxed in r²SCAN+rVV10 in a larger one too. No clearly lower state came of that. Each of three sites of Ge had its own search through the charges. The numbers here are for the site Ge2, on which the defect costs least in r²SCAN+rVV10, to within 0.05 eV, at a charge of 0. Of the four sites that Ge has, only three were calculated.", "The levels on the other sites are only for information, and are from r²SCAN+rVV10's energies in the first supercell, counted from HSE06's valence-band top. On Ge3 it costs 0.15 eV more in mid-gap, and has (+3/+2) at 0.11 eV; (+2/+1) at 0.27 eV; (+1/0) at 0.58 eV; (0/−1) at 0.89 eV; (−1/−2) at 1.22 eV. On Ge1 it costs 0.33 eV more in mid-gap, and has (+2/+1) at 0.44 eV; (+1/0) at 0.68 eV; (0/−1) at 1.05 eV; (−1/−2) at 1.38 eV.", "Only the nearest neighbours are listed, so longer bonds may be left out.", "An element's sites are numbered in the order in which the structure lists them.", "Every value leaves out spin–orbit coupling, which in r²SCAN+rVV10 hardly changes the host's gap. It is strong in the 5d shell of Ta, so any level or spin that involves that shell is less sure.", "The host was relaxed with its symmetry kept. On a coarser k-mesh that both codes took, VASP's gap with the supercell's PAW files differs from our DFT code's in HSE06 by −0.006 eV (−0.4%), and in DD-RSH-CAM by +0.026 eV (+1.8%).", "DD-RSH-CAM's share of exact exchange comes from the electronic permittivity in r²SCAN, and wasn't made self-consistent. Fitted to the screening in the random-phase approximation on r²SCAN's bands, its inverse range is 1.24 Å⁻¹.", "The search can still miss a lower structure. In 91 settled defects of a random sample, twelve further random starting structures at each charge that they held lowered the least energy at some Fermi level by over 0.1 eV in 11, in r²SCAN's first supercell. The median of those falls was 0.4 eV (17% of the gap), and the largest 1.9 eV. Counting unstable charges too, 27 of 424 states fell by over 0.1 eV. This record's values include no such further random structures.", "At a charge of +3, the stage with random starts replaced the search's earlier state, for a gain of under 0.5 eV. That earlier state didn't go on to any larger supercell or hybrid, where it could be the lower. ", "To scale any error here, 0.1 eV is 6.9% of this crystal's gap in HSE06. The tests and other runs of ours that the methods' notes cite mostly used earlier builds of the programs."], "on r²SCAN+rVV10": ["Aligned by the mean electrostatic potential, HSE06's valence-band top lies 0.16 eV below r²SCAN+rVV10's, and its conduction-band bottom 0.19 eV above r²SCAN+rVV10's, whose gap is 1.10 eV with the supercell's settings. Unless it is said below, a deep level stays put while those edges move, so its depth changes by that edge's shift.", "With r²SCAN+rVV10, VASP also relaxed the states that are stable or nearly so in a larger supercell, of 144 atoms whose images lie 15.6 Å apart, and corrected them likewise. That changed their energies by −0.03 eV at +3, −0.09 eV at +2, −0.11 eV at +1, −0.11 eV at 0, −0.12 eV at −1, −0.16 eV at −2 and −0.20 eV at −3. In that cell they and the perfect crystal were last relaxed with four k-points in place of one, which by itself changed their energies by up to 0.06 eV. The results include those changes, while the structures and the relaxation that follows a capture are the first cell's. Any other charge takes the change of the nearest one that was repeated. Counting from the valence-band top, the first cell alone gave (+3/+2) at 0.14 eV; (+2/+1) at 0.39 eV; (+1/0) at 0.65 eV; (0/−1) at 1.00 eV; (−1/−2) at 1.31 eV. A still larger cell might move the formation energy by up to as much again, either way.", "At a charge of +3, it has 1 S at 2.22 Å and 4 Se at 2.65 to 2.84 Å, where Ge had 1 S at 2.44 Å and 2 Se at 2.57 Å, and lies 0.5 Å off the site, and one Ge atom has moved 0.8 Å away from the defect's site. At a charge of +2, with one unpaired electron and 77% of the atoms' spin on one Ta, it has 1 S at 2.37 Å, 4 Se at 2.67 to 2.93 Å and 1 Ge at 2.87 Å, where Ge had 1 S at 2.44 Å and 2 Se at 2.57 Å, and lies 0.5 Å off the site. At a charge of +1, with two unpaired electrons and 75% of the atoms' spin on one Ta, it has 1 S at 2.47 Å, 4 Se at 2.68 to 3.03 Å and 2 Ge at 2.83 to 2.95 Å, where Ge had 1 S at 2.44 Å and 2 Se at 2.57 Å, and lies 0.6 Å off the site. At a charge of 0, with three unpaired electrons and 70% of the atoms' spin on one Ta, it has 1 S at 2.49 Å, 3 Se at 2.62 to 2.73 Å and 2 Ge at 2.81 Å, where Ge had 1 S at 2.44 Å and 2 Se at 2.57 Å, and lies 0.8 Å off the site. At a charge of −1, with two unpaired electrons and 74% of the atoms' spin on one Ta, it has 1 S at 2.48 Å, 3 Se at 2.60 to 2.73 Å and 2 Ge at 2.67 Å, where Ge had 1 S at 2.44 Å and 2 Se at 2.57 Å, and lies 0.8 Å off the site.", "These energies put the crystal 31 meV per atom above its competing phases of other formulas, so it is taken as level with them, which narrows the chemical potentials' range or fixes them.", "At a charge of +1 the defect can capture an electron from the conduction-band bottom, which frees 0.80 eV. The atoms then move, by 10.2 amu^½ Å in mass-weighted distance. Any error in HSE06's gap passes into these energies. With the atoms held, the captured electron's level lies near its band as the supercell's own run has that, which needn't be at the edge from which these energies count. So it may be mixed with that band's states, which would weaken the forces, and the relaxation energy, the phonons' energy, the Huang–Rhys factor, the barrier and any emission aren't settled. This isn't the light of a transition within Ta's own d or f shells, which wasn't calculated. In our tests of an earlier version of this method in GaN, emission peaks were 0.15 to 0.9 eV too low, or 4 to 26% of its gap.", "Where Ta has a partly filled d or f shell, its levels are less sure, since r²SCAN misplaces such a shell. That near the valence-band top, and at so high a charge, (+3/+2) may not lie in the gap at all, given the error of the correction for the cell's size. That near the conduction-band bottom, and at so high a charge, (−1/−2) may not lie in the gap at all, given the error of the correction for the cell's size.", "At a charge of −3, where it isn't stable, the last carriers may be the band's own, which only so small a cell holds near the defect. The level (+3/+2) lies inside r²SCAN's own valence band, and would leave the gap if it moved with that edge to HSE06's. The level (−1/−2) lies inside r²SCAN's own conduction band, and would leave the gap if it moved with that edge to HSE06's. Its structure at a charge of −2 isn't described here, and may differ by bonds that are broken or made.", "The chemical potentials rest on energies at 0 K in r²SCAN+rVV10, by our DFT code, of the elements, the host and any competing phases, each relaxed within its symmetry and searched for lower magnetic states in small cells. Those phases were picked from lists of known and predicted crystals by earlier calculations and learned potentials' estimates, so one may have been missed. Unmeasured cells that seem to be only the host with a little of the guest weren't counted.", "The potentials depend on a compound of which our lists have no measured structure. If it isn't really so stable, the defect would usually cost less."], "on HSE06": ["Our DFT code then relaxed the perfect cell and eleven of the defect's structures in HSE06, on the same lattice but without dispersion forces. The perfect cell's atoms moved by up to 0.02 Å, which gained 0.02 eV, and the defect's structures were given the same moves beforehand. The valence-band top and the gap of 1.47 eV are HSE06's by our DFT code for the crystal's own cell, whose atoms were relaxed likewise, but on a k-mesh and with its symmetry kept. That widened the gap by 0.01 eV.", "At each structure's end our DFT code searched for a lower electronic state, with the net spin free. The atoms were held in that search, so it can miss a state that is lower only once they have moved. For the states that count it found none more than 0.03 eV lower.", "With r²SCAN+rVV10, VASP also relaxed the states that are stable or nearly so in a larger supercell, of 144 atoms whose images lie 15.6 Å apart, and corrected them likewise. That changed their energies by −0.03 eV at +3, −0.09 eV at +2, −0.11 eV at +1, −0.11 eV at 0, −0.12 eV at −1, −0.16 eV at −2 and −0.20 eV at −3. In that cell they and the perfect crystal were last relaxed with four k-points in place of one, which by itself changed their energies by up to 0.06 eV. HSE06 wasn't run in that cell, and its energies at those charges are given the same changes. Any other charge takes the change of the nearest one that was repeated.", "As the Fermi level rises through the gap, the defect's charge goes from +3 to +2, then +1, then 0, then −1, then −2. (+3/+2) lies 0.09 eV above the valence-band top and 1.37 eV below the conduction-band bottom. (+2/+1) lies 0.37 eV above the valence-band top and 1.10 eV below the conduction-band bottom. (+1/0) lies 0.73 eV above the valence-band top and 0.73 eV below the conduction-band bottom. (0/−1) lies 1.12 eV above the valence-band top and 0.35 eV below the conduction-band bottom. (−1/−2) lies 1.40 eV above the valence-band top and 0.06 eV below the conduction-band bottom.", "Counting from the valence-band top, the study from r²SCAN+rVV10's energies, in HSE06's gap of 1.46 eV on r²SCAN's structure, has (+3/+2) at 0.08 eV; (+2/+1) at 0.37 eV; (+1/0) at 0.65 eV; (0/−1) at 0.99 eV; (−1/−2) at 1.27 eV.", "At a charge of +3, it has 1 S at 2.21 Å and 4 Se at 2.63 to 2.81 Å, where Ge had 1 S at 2.44 Å and 2 Se at 2.56 Å, and lies 0.5 Å off the site, and one Ge atom has moved 0.8 Å away from the defect's site. At a charge of +2, with one unpaired electron and 71% of the atoms' spin on one Ta, it has 1 S at 2.36 Å, 4 Se at 2.65 to 2.91 Å and 1 Ge at 2.86 Å, where Ge had 1 S at 2.44 Å and 2 Se at 2.56 Å, and lies 0.5 Å off the site. At a charge of +1, with two unpaired electrons and 69% of the atoms' spin on one Ta, it has 1 S at 2.47 Å, 4 Se at 2.68 to 3.04 Å and 2 Ge at 2.84 to 2.94 Å, where Ge had 1 S at 2.44 Å and 2 Se at 2.56 Å, and lies 0.6 Å off the site. At a charge of 0, with three unpaired electrons and 60% of the atoms' spin on one Ta, it has 1 S at 2.50 Å, 3 Se at 2.61 to 2.71 Å and 2 Ge at 2.81 Å, where Ge had 1 S at 2.44 Å and 2 Se at 2.56 Å, and lies 0.8 Å off the site. At a charge of −1, with two unpaired electrons and 66% of the atoms' spin on one Ta, it has 1 S at 2.48 Å, 3 Se at 2.60 to 2.70 Å and 2 Ge at 2.66 Å, where Ge had 1 S at 2.44 Å and 2 Se at 2.56 Å, and lies 0.8 Å off the site.", "The defect's own relaxation in HSE06 gained 0.04 eV at +3, 0.04 eV at +2, 0.02 eV at +1, 0.04 eV at 0, 0.01 eV at −1, 0.02 eV at −2 and 0.02 eV at −3.", "At a charge of +1 the defect can capture an electron from the conduction-band bottom, which frees 0.73 eV. The atoms then move, by 9.8 amu^½ Å in mass-weighted distance. Any error in HSE06's gap passes into these energies. With the atoms held, the captured electron's level lies near its band as the supercell's own run has that, which needn't be at the edge from which these energies count. So it may be mixed with that band's states, which would weaken the forces, and the relaxation energy, the phonons' energy, the Huang–Rhys factor, the barrier and any emission aren't settled. This isn't the light of a transition within Ta's own d or f shells, which wasn't calculated. This hybrid's light, as it's calculated here, wasn't checked against measurement.", "Where Ta has a partly filled d or f shell, its levels are less sure, since its starting structures and spins come from semilocal functionals, and a hybrid too can misplace such a shell. That near the valence-band top, and at so high a charge, (+3/+2) may not lie in the gap at all, given the error of the correction for the cell's size. That near the conduction-band bottom, and at so high a charge, (−1/−2) may not lie in the gap at all, given the error of the correction for the cell's size."], "on DD-RSH-CAM": ["Our DFT code then relaxed the perfect cell and eleven of the defect's structures in DD-RSH-CAM, on the same lattice but without dispersion forces. The perfect cell's atoms moved by up to 0.02 Å, which gained 0.01 eV, and the defect's structures were given the same moves beforehand. The valence-band top and the gap of 1.41 eV are DD-RSH-CAM's by our DFT code for the crystal's own cell, whose atoms were relaxed likewise, but on a k-mesh and with its symmetry kept. That hardly changed the gap. DD-RSH-CAM's share of exact exchange falls from 100% at short range to 8% at long range, which is the inverse of the crystal's electronic permittivity, and is half way between at 0.4 Å.", "At each structure's end our DFT code searched for a lower electronic state, with the net spin free. The atoms were held in that search, so it can miss a state that is lower only once they have moved. For the states that count it found none more than 0.03 eV lower.", "With r²SCAN+rVV10, VASP also relaxed the states that are stable or nearly so in a larger supercell, of 144 atoms whose images lie 15.6 Å apart, and corrected them likewise. That changed their energies by −0.03 eV at +3, −0.09 eV at +2, −0.11 eV at +1, −0.11 eV at 0, −0.12 eV at −1, −0.16 eV at −2 and −0.20 eV at −3. In that cell they and the perfect crystal were last relaxed with four k-points in place of one, which by itself changed their energies by up to 0.06 eV. DD-RSH-CAM wasn't run in that cell, and its energies at those charges are given the same changes. Any other charge takes the change of the nearest one that was repeated.", "As the Fermi level rises through the gap, the defect's charge goes from +3 to +2, then +1, then 0, then −1, then −2. (+3/+2) lies 0.08 eV above the valence-band top and 1.34 eV below the conduction-band bottom. (+2/+1) lies 0.34 eV above the valence-band top and 1.07 eV below the conduction-band bottom. (+1/0) lies 0.72 eV above the valence-band top and 0.69 eV below the conduction-band bottom. (0/−1) lies 1.11 eV above the valence-band top and 0.31 eV below the conduction-band bottom. (−1/−2) lies 1.37 eV above the valence-band top and 0.04 eV below the conduction-band bottom.", "Counting from the valence-band top, the study from r²SCAN+rVV10's energies, in HSE06's gap of 1.5 eV, has (+3/+2) at 0.08 eV; (+2/+1) at 0.37 eV; (+1/0) at 0.65 eV; (0/−1) at 0.99 eV; (−1/−2) at 1.27 eV. That puts (+3/+2) 1.38 eV, (+2/+1) 1.08 eV, (+1/0) 0.80 eV, (0/−1) 0.47 eV and (−1/−2) 0.19 eV below HSE06's conduction-band bottom.", "At a charge of +3, it has 1 S at 2.21 Å and 4 Se at 2.63 to 2.81 Å, where Ge had 1 S at 2.44 Å and 2 Se at 2.57 Å, and lies 0.5 Å off the site, and one Ge atom has moved 0.8 Å away from the defect's site. At a charge of +2, with one unpaired electron and 71% of the atoms' spin on one Ta, it has 1 S at 2.37 Å, 4 Se at 2.65 to 2.91 Å and 1 Ge at 2.87 Å, where Ge had 1 S at 2.44 Å and 2 Se at 2.57 Å, and lies 0.5 Å off the site. At a charge of +1, with two unpaired electrons and 69% of the atoms' spin on one Ta, it has 1 S at 2.47 Å, 4 Se at 2.67 to 3.03 Å and 2 Ge at 2.85 to 2.96 Å, where Ge had 1 S at 2.44 Å and 2 Se at 2.57 Å, and lies 0.5 Å off the site. At a charge of 0, with three unpaired electrons and 60% of the atoms' spin on one Ta, it has 1 S at 2.49 Å, 3 Se at 2.61 to 2.71 Å and 2 Ge at 2.82 Å, where Ge had 1 S at 2.44 Å and 2 Se at 2.57 Å, and lies 0.8 Å off the site. At a charge of −1, with two unpaired electrons and 66% of the atoms' spin on one Ta, it has 1 S at 2.48 Å, 3 Se at 2.59 to 2.70 Å and 2 Ge at 2.69 Å, where Ge had 1 S at 2.44 Å and 2 Se at 2.57 Å, and lies 0.8 Å off the site.", "The defect's own relaxation in DD-RSH-CAM gained 0.04 eV at +3, 0.04 eV at +2, 0.02 eV at +1, 0.04 eV at 0, 0.02 eV at −1, 0.02 eV at −2 and 0.02 eV at −3.", "At a charge of 0 the defect can capture a hole from the valence-band top, which frees 0.72 eV. The atoms then move, by 9.9 amu^½ Å in mass-weighted distance, and give 0.24 eV to phonons, so the emission peaks at 0.48 eV. Of that relaxation, 0.04 eV is the correction for the cell's size, mostly for the ions' polarisation beyond it. The motion and its forces are only those within the cell. Any error in DD-RSH-CAM's gap passes into these energies. So this capture's relaxation probably includes a step from one well to another, which one pair of parabolas doesn't describe, and no phonon energy, Huang–Rhys factor, barrier or width is given. This isn't the light of a transition within Ta's own d or f shells, which wasn't calculated. This hybrid's light, as it's calculated here, wasn't checked against measurement.", "Where Ta has a partly filled d or f shell, its levels are less sure, since its starting structures and spins come from semilocal functionals, and a hybrid too can misplace such a shell. That near the valence-band top, and at so high a charge, (+3/+2) may not lie in the gap at all, given the error of the correction for the cell's size. That near the conduction-band bottom, and at so high a charge, (−1/−2) may not lie in the gap at all, given the error of the correction for the cell's size."]}, "run_times": ["HSE06 single point, with a search for lower states, in our DFT code, 2 runs (64 atoms): 206 to 646 s each on 8 vCPUs (AMD EPYC, Intel Xeon).", "HSE06 relaxation, with a search for lower states, in our DFT code, 12 runs (64 atoms): 131 to 3,511 s each on 8 vCPUs (AMD EPYC, Intel Xeon).", "HSE06 band edges of the host in our DFT code (16 atoms): 18 s on 16 vCPUs (AMD EPYC).", "HSE06 relaxation of the host's own cell in our DFT code (16 atoms): 236 s on 8 vCPUs (Intel Xeon).", "HSE06 band edges of the host in our DFT code (16 atoms): 35 s on 8 vCPUs (AMD EPYC).", "DD-RSH-CAM single point, with a search for lower states, in our DFT code, 2 runs (64 atoms): 311 to 1,751 s each on 8 vCPUs (AMD EPYC, Intel Xeon).", "DD-RSH-CAM relaxation, with a search for lower states, in our DFT code, 12 runs (64 atoms): 286 to 5,429 s each on 8 vCPUs (AMD EPYC, Intel Xeon).", "DD-RSH-CAM band edges of the host in our DFT code (16 atoms): 32 s on 16 vCPUs (AMD EPYC).", "DD-RSH-CAM relaxation of the host's own cell in our DFT code (16 atoms): 495 s on 8 vCPUs (Intel Xeon).", "DD-RSH-CAM band edges of the host in our DFT code (16 atoms): 177 s on 8 vCPUs (Intel Xeon).", "HSE06 single point of a reference in our DFT code, 2 runs (1 to 2 atoms): 13 to 16 s each on 8 vCPUs (AMD EPYC).", "r²SCAN+rVV10 single point, with a search for lower states, in our DFT code, 7 runs (64 atoms): 82 to 292 s each on 8 vCPUs (AMD EPYC, Intel Xeon).", "r²SCAN+rVV10 single point of a reference in our DFT code, 2 runs (1 to 2 atoms): 3 to 7 s each on 8 vCPUs (AMD EPYC, Intel Xeon).", "G₀W₀ of the host in our DFT code (16 atoms): 109 s on 16 vCPUs (Intel Xeon).", "G₀W₀ of a doped supercell in our DFT code (64 atoms): 111 s on 16 vCPUs (AMD EPYC)."]}